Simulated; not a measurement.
{"formula": "CdPtGeO5", "space_group": "C2/c", "property": "point defect", "of": {"defect": "Co on Pt's site"}, "method": {"name": "r²SCAN supercell at one k-point, searched from several starting structures in PBEsol, corrected for its size, and set against HSE06's band edges", "program": "VASP 6.6.1, with our DFT code for the band edges and the permittivity, and pydefect 0.10.1 for the correction", "known_error": "Twenty-nine levels of Ti to Cu, nearly all in tetrahedral semiconductors, were 0.2 eV from measured ones on average, but both in gaps of over 3.5 eV were 0.8 too high; formation energies were 0.5 eV off for Schottky and Frenkel pairs, nearly all in halides, and a like calculation of neutral oxygen vacancies was 0.8 eV off."}, "notes": ["Charges from +1 to −3 were calculated, in a supercell of 80 atoms whose images lie 10.1 Å apart. There, at one mean-value k-point, away from Γ, VASP relaxed 25 defect structures with PBEsol, and then, with r²SCAN, the best at each charge that the defect held. A relaxation stops, often at its first step in the second functional, once it is predicted to gain under 4 meV more in the first or 8 meV in the second, and that gain is counted. One that runs out of steps may have up to 50 meV left. The size correction (after Kumagai and Oba) uses a static permittivity of 9.5 to 16.1 by axis.", "The remaining notes are on the crystal's structure and ground state.", "The gap of an oxide of Zn, Cd, In or tetravalent Sn in r²SCAN is often half the real one."], "caution": "Some of these results are doubtful; see the notes after them.", "structure": {"cell": {"a": 6.69, "b": 8.858, "c": 7.206, "beta": 114.86}, "sites": [["Cd", "4e", 0, 0.3355, 0.25], ["Pt", "4a", 0, 0, 0], ["Ge", "4e", 0, 0.6848, 0.25], ["O", "4e", 0, 0.0933, 0.25], ["O", "8f", 0.1149, 0.2054, 0.6159], ["O", "8f", 0.1835, 0.4458, 0.9252]], "relaxed_in": "r²SCAN", "starting_structure": "a calculated one from the Alexandria database"}, "values": {"host_band_gap_eV": 2.36, "stable_charges": [0, -1, -2], "transition_levels": [{"charges": "0/-1", "above_valence_band_eV": 1.06, "below_conduction_band_eV": 1.3}, {"charges": "-1/-2", "above_valence_band_eV": 1.98, "below_conduction_band_eV": 0.38}], "formation_energy_with_fermi_level_at_valence_band_top_eV": {"0": -0.05, "-1": 1.01, "-2": 2.99}, "formation_energy_with_fermi_level_in_mid_gap_eV": -0.17, "growth_for_these_energies": {"chemical_potentials_from_elements_at_0_K_eV": {"Co": -2.74, "Pt": -1.23}, "in_equilibrium_with": ["the phases into which the crystal would decompose, in its place", "solid GeO₂ from the Materials Project", "solid Cd₂Ge₃O₈ from Alexandria", "solid Cd₂Pt₃O₈ (structure by analogy)", "solid Co₂O₃ (structure by analogy)", "solid CdPt₃O₆ from the Materials Project"]}, "unpaired_electrons": {"0": 1, "-1": null, "-2": 3}, "capture_of_a_carrier": {"charge_before": 0, "captures": "electron", "zero_phonon_line_eV": 1.3, "relaxation_energy_eV": 0.61, "mean_phonon_energy_meV": 64, "huang_rhys_factor": 9.6, "classical_barrier_to_nonradiative_capture_eV": 0.2, "emission_peak_if_radiative_eV": 0.69, "emission_width_at_300_K_eV": 0.5}}, "ground_state": {"method": "r²SCAN", "program": "our DFT code", "energy_above_hull_meV_per_atom": 38, "magnetic_order": "none"}, "notes_on_the_results": {"notes": ["Aligned by the mean electrostatic potential, HSE06's valence-band top lies 0.92 eV below r²SCAN's, and its conduction-band bottom 0.48 eV above r²SCAN's, whose gap is 0.97 eV with the supercell's settings. These values leave out spin–orbit coupling, which widens the ground state's gap by 0.07 eV. Unless it is said below, a deep level stays put while those edges move, so its depth changes by that edge's shift.", "At a charge of −1, with two unpaired electrons and 86% of the atoms' spin on one Co, it has 6 O at 1.81 to 2.11 Å, where Pt had 6 O at 1.98 to 2.01 Å. At a charge of −2, with three unpaired electrons and 86% of the atoms' spin on one Co, it has 6 O at 1.87 to 2.12 Å, where Pt had 6 O at 1.98 to 2.01 Å. At a charge of 0, with one unpaired electron and 62% of the atoms' spin on one Co and two O, it has 6 O at 1.84 to 1.94 Å, where Pt had 6 O at 1.98 to 2.01 Å.", "By these energies the crystal can't form from O₂ at 1000 K and 1 bar (−1.10 eV for O), so, of the growths that its competing phases allow, the one that needs the least of that gas is taken, whether or not it is the best. These energies put the crystal 38 meV per atom above its competing phases of other formulas, so it is taken as level with them, which narrows the chemical potentials' range or fixes them.", "At a charge of 0 the defect can capture an electron from the conduction-band bottom, which frees 1.30 eV. The atoms then move, by 3.1 amu^½ Å in mass-weighted distance, and give 0.61 eV to phonons, so the emission peaks at 0.69 eV. Of that relaxation, 0.16 eV is the correction for the cell's size, mostly for the ions' polarisation beyond it. The motion and its forces are only those within the cell. By the forces that set off that motion, the phonons' mean energy is 64 meV, and so the Huang–Rhys factor is 9.6. That makes the band 0.46 eV wide at half its height in the cold, and 0.50 eV at 300 K. The two states' parabolas cross 0.20 eV up, which is the classical barrier to capture without light. Any error in HSE06's gap passes into these energies. Stiff modes rule the phonons' mean energy, so the Huang–Rhys factor is a lower bound. This isn't the light of a transition within Co's own d or f shells, which wasn't calculated. The electron is taken from its band's edge, though by this method it first traps itself in this crystal, by 0.24 eV, which would lower the zero-phonon line by as much. In our tests in GaN, this method's emission peaks were 0.15 to 0.9 eV too low.", "Where Co has a partly filled d or f shell, its levels are less sure, since r²SCAN misplaces such a shell. The spin isn't settled, since with four unpaired electrons the charge of −1 lies only about 0.05 eV higher than with two.", "With the Fermi level less than 1.35 eV below the conduction-band bottom its energy is below zero, so it would form until it had pushed the Fermi level back. When neutral it costs about nothing, so it mixes freely with the host.", "The level (−1/−2) lies inside r²SCAN's own conduction band, and would leave the gap if it moved with that edge to HSE06's. By this method, the last electron at a charge of −2 is bound hardly more deeply, if at all, than one that traps itself in the perfect crystal, which gains 0.24 eV with its self-interaction avoided. So it may belong or pass to the host, and that charge may not be stable. Only the nearest neighbours are listed, so longer bonds may be left out."]}, "run_times": {"this_property": ["Our DFT code, r²SCAN single point (16 atoms, 48 k-points): 11 s on 4 vCPUs (Intel Xeon).", "Our DFT code, HSE06 single point with band energies (16 atoms, 84 k-points, bands at 4 k-points): 83 s on 16 vCPUs (AMD EPYC).", "Our DFT code, r²SCAN single point with band energies (16 atoms, 120 k-points, bands at 4 k-points): 18 s on 4 vCPUs (Intel Xeon).", "Our DFT code, r²SCAN DFPT Γ-point phonons, permittivity and Born charges with their ground state (16 atoms, 144 k-points, further k-points of its own for the field's response): 2.0 min on 16 vCPUs (AMD EPYC).", "pydefect, finite-size charge corrections, 28 runs: 2 to 3 s each on 4 vCPUs, summing to 59 s.", "Its runs, timed or not, include those on the perfect crystal, and any on an element, but not those behind its hull of competing phases."]}}